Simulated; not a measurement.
{"formula": "Cd2PdNpO6", "space_group": "C2/m", "property": "effective masses", "method": {"name": "r²SCAN without spin–orbit coupling or phonons, as the bare bands' conductivity masses, averaged over each edge's carriers at 300 K", "program": "The DFT code and BoltzTraP2 26.3.1", "known_error": "We have no test on magnets or on f bands, whose masses depend strongly on the functional."}, "notes": ["A carrier's mass is the harmonic mean over directions.", "The distance to the next band is the least at one k-point, among the states within 0.1 eV of the edge.", "A density-of-states mass is that of one band with both spins which would hold as many carriers.", "The moments are held in their order, which a real crystal may have lost at 300 K. Another order, even of nearly the same energy, can halve or double a heavy mass.", "Values are capped at 50 mₑ. A heavier mass is only rough, and the interpolation's noise can make it far too light.", "In reality an actinide's 5f bands are much changed by spin–orbit coupling and by correlation, which are left out, so the figures for any edge that is made of them are only a rough guide.", "Coordinates of k are in the reciprocal axes of the conventional cell.", "The remaining notes are on the crystal's structure and ground state.", "A partly filled 5f shell has several states in r²SCAN, and a calculation can end in one that is up to 0.1 eV per atom above the lowest, with another gap and another ranking of the magnetic orders.", "The ground state's moments on neptunium are the spins alone, without the orbital moments that spin–orbit coupling brings. The real moments on neptunium, and their order, may be quite different, or they may vanish.", "r²SCAN puts the filled 5f levels of neptunium too high and the empty ones too low, so the real gap may be much wider than r²SCAN's, as it was by 1.5 to 2 eV in our tests of three dioxides.", "r²SCAN can choose the wrong magnetic order, or give one to a crystal that really has none."], "caution": "Some of these results are doubtful; see the notes after them.", "values": {"electron_mass_mₑ": 1.6, "electron_masses_by_direction_mₑ": {"along c": 1.0, "along b": 1.2, "normal to the bc plane": "over 50"}, "electron_density_of_states_mass_mₑ": 2.5, "effective_density_of_conduction_states_at_300_K_per_cm3": 1e+20, "conduction_bottom_at": "zone-boundary point k = (1, 0, −0.5)", "distance_to_the_next_conduction_band_of_its_spin_eV": 0.7, "distance_to_the_conduction_bottom_of_the_other_spin_eV": 0.15, "hole_mass_mₑ": 2.9, "hole_masses_by_direction_mₑ": {"along b": 1.6, "at 4° from c": 2.8, "at 4° from the normal to the bc plane": 24}, "hole_density_of_states_mass_mₑ": 4.6, "effective_density_of_valence_states_at_300_K_per_cm3": 2.5e+20, "valence_top_at": "zone-boundary point k = (0.5, 0.5, 0)", "distance_to_the_next_valence_band_of_its_spin_eV": 0.0, "distance_to_the_valence_top_of_the_other_spin_eV": 0.03}, "structure": {"cell": {"a": 10.873, "b": 5.629, "c": 5.041, "beta": 116.11}, "sites": [["Cd", "4i", 0.2398, 0, 0.6852], ["Pd", "2a", 0, 0, 0], ["Np", "2d", 0, 0.5, 0.5], ["O", "4i", 0.3269, 0, 0.1607], ["O", "8j", 0.0918, 0.2384, 0.3241]], "relaxed_in": "r²SCAN", "starting_structure": "a calculated one from the Alexandria database"}, "ground_state": {"method": "r²SCAN", "program": "dft", "energy_above_hull_meV_per_atom": 29, "magnetic_order": "ferromagnetic", "kind_of_order_is_decided_in_this_method": false}, "notes_on_the_results": {"notes": ["Electrons, whose edge lies at the zone-boundary point k = (1, 0, −0.5): 1.04 mₑ along c, 1.17 along b and 610 normal to the bc plane, with a harmonic mean of 1.65. Their density-of-states mass, that of one band with both spins which would hold as many carriers as all their valleys do, is 2.51 mₑ. At the edge's own wavevector, the next band of its spin lies 0.87 eV higher. Among the states within 0.1 eV of the edge, that vertical distance falls to about 0.70 eV. The other spin's edge lies about 0.15 eV higher.", "The gap of these bands, 1.03 eV, is well under HSE06's, 2.37, so their edges may be other states than the real ones, or have other shapes.", "The remaining notes are on the crystal's structure and ground state.", "The magnetic order is undecided, since the lowest states are too close to rank with confidence.", "The gap depends on the order: in r²SCAN and on the same k-points, another state, with opposed spins and no net moment, has a gap that is 0.08 eV wider."]}, "run_times": {"this_property": ["r²SCAN single point with band energies, 5 runs (10 atoms, 320 k-points, spin-polarised): from 20 s (bands at 112 k-points) to 54 s (bands at 320 k-points) on 16 vCPUs, summing to 3.1 min.", "BoltzTraP2, band interpolation and Boltzmann transport (10 atoms, 10 bands, 629 irreducible k-points): 16 s on 4 vCPUs (AMD EPYC).", "Together these used 50 vCPU-minutes."]}}